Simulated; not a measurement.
{"formula": "TlAuBr2", "space_group": "C2/m", "property": "orbital make-up of the electronic states", "method": {"name": "r²SCAN+rVV10, with Löwdin's projections of the states", "program": "our DFT code", "known_error": "In our tests on 61 crystals, our DFT code and VASP agreed within 0.05 eV on a centre and 1 point on a share nine times in ten, but another choice of orbitals often changes a share by 10 to 60% of itself, and typically moves a centre by 0.1 eV, or by 0.3 for an early metal's d and 0.7 for a metal's p."}, "notes": ["Our DFT code projects the states on free atoms' orbitals, made orthogonal by Löwdin's method, and our own script averages over energy, so counts and shares are approximate.", "A shell's centre is the mean energy of the middle 80% of its filled states, over all its element's atoms, and its marks are the means around their 10% and 90% points. Its count includes its share of the bonds, so a formally empty shell has one too.", "Energies are from the valence-band top, and states are counted down to −12 eV, or −17 for Tl 6s, Tl 6p and Br 4p. A shell may have gaps between its marks, so its centre is a mean and needn't be a level. Weight in a distant band can pull a mark far out, and the centre too.", "The shares of the highest filled and the lowest empty state are means over any states that are degenerate with them. Those within 0.3 eV can differ, since a flatter band nearby can outweigh that state.", "The rest of the states lies in shells that aren't named, such as most elements' outer s, or in no orbital, as between the atoms. Most metals' empty p shells aren't projected on, so their neighbours' counts and shares take in part of that weight.", "These states are calculated without spin–orbit coupling, which would split Au 5d, Br 4p and Tl 6p.", "The remaining notes are on the crystal's structure and ground state.", "In our tests on compounds of Rh, Ir, Pd, Pt or Au with oxygen or a halogen, the gap in r²SCAN+rVV10 was typically 30 to 50% narrower than HSE06's, which may itself be too wide.", "With spin–orbit coupling a gap in r²SCAN+rVV10 is usually too narrow, so it needn't be nearer the real one than the gap without."], "caution": "The crystal's structure or ground state is in some doubt; see the notes after the results.", "values": {"filled_shells": {"Tl 6s": {"electrons_per_atom": 1.9, "centre_eV": -4.13, "lower_mark_eV": -5.7, "upper_mark_eV": -1.1}, "Tl 6p": {"electrons_per_atom": 0.9, "centre_eV": null, "lower_mark_eV": null, "upper_mark_eV": -0.9}, "Au 5d": {"electrons_per_atom": 9.7, "centre_eV": -2.09, "lower_mark_eV": -4.0, "upper_mark_eV": -0.7}, "Br 4p": {"electrons_per_atom": 5.3, "centre_eV": -2.44, "lower_mark_eV": -4.9, "upper_mark_eV": -0.6}}, "shares_within_0.3_eV_of_the_valence_band_top_percent": {"Br 4p": 58, "Au 5d": 31, "Tl 6s": 5, "Tl 6p": 1, "the rest": 6}, "shares_within_0.3_eV_of_the_conduction_band_bottom_percent": {"Tl 6p": 52, "Br 4p": 16, "Au 5d": 4, "the rest": 27}, "shares_of_the_highest_filled_state_percent": {"Br 4p": 63, "Au 5d": 27, "Tl 6s": 7, "the rest": 3}, "shares_of_the_lowest_empty_state_percent": {"Tl 6p": 49, "Br 4p": 20, "Au 5d": 5, "the rest": 26}}, "structure": {"cell": {"a": 5.878, "b": 5.895, "c": 7.206, "beta": 107.4}, "sites": [["Tl", "2a", 0, 0, 0], ["Au", "2c", 0, 0, 0.5], ["Br", "4i", 0.3889, 0, 0.7403]], "relaxed_in": "r²SCAN+rVV10", "starting_structure": "a calculated one from the Alexandria database"}, "ground_state": {"method": "r²SCAN+rVV10", "program": "our DFT code", "energy_above_hull_meV_per_atom": 82, "magnetic_order": "none"}, "notes_on_the_results": {"notes": ["Part of Tl 6p lies far down, among the s bands, which pull its lower mark down to −14.8 eV, and can pull its centre too, which comes out at −4.49 eV, so neither is given as a value.", "The remaining notes are on the crystal's structure and ground state.", "The crystal's relaxation moved far from the starting structure."]}, "run_times": {"this_property": ["Our DFT code, r²SCAN+rVV10 single point with density of states (4 atoms, 144 k-points, 1,568-point k-mesh for the density of states): 8 s on 16 vCPUs (Intel Xeon)."]}}